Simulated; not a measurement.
{"formula": "AsTeBr", "space_group": "P3m1", "property": "one free layer's structure and bands, and the energy to peel it off the crystal", "method": {"name": "r²SCAN+rVV10", "program": "dft", "known_error": "In our tests its exfoliation energies lay within the wide scatter of measurements for three crystals and 35% under the one measurement for a fourth, the gaps of 11 monolayers were on average a fifth narrower than tunnelling spectra give on a substrate (which itself narrows them), and the ionisation energies of three dichalcogenides were within 0.15 eV of the usual values on a substrate, so that with the narrow gaps their affinities came out 0.4 to 0.6 eV too large, while wide-gap BN's ionisation energy was 1.5 eV too small."}, "notes": ["A layer's two faces differ, and the crystal's layers all point one way, so the free layer's energy includes that of the field across it, which the crystal lacks.", "The layer is polar, so its ionisation energies and affinities are for its lower face and then its upper one, by the heights in its structure.", "The layer's values leave out spin–orbit coupling, which can narrow a gap by several tenths of an eV, and move its edges, where they have Te states.", "The shortest contact between the crystal's layers is Te–Br.", "The layer was relaxed with about 14 Å of vacuum between its images, keeping its symmetry, and wasn't tested for distortions or unstable vibrations. Its cell is converged to about 0.3% by its stress, with any steps made between relaxations in fixed cells.", "The space group and the ground state are the bulk crystal's, as are the sizes of the errors in the later notes, though their warnings about the method hold for the layer too.", "The remaining notes are on the crystal's structure and ground state.", "The gap in r²SCAN+rVV10 is typically 20 to 30% too narrow, by our tests.", "With spin–orbit coupling a gap in r²SCAN+rVV10 is usually too narrow, so it needn't be nearer the real one than the gap without."], "caution": "Some of these results are doubtful; see the notes after them.", "values": {"exfoliation_energy_meV_per_Å2": 21.9, "exfoliation_energy_meV_per_atom": 98, "layer_band_gap_eV": 1.67, "layer_gap_is_direct": false, "layer_least_direct_gap_eV": 1.97, "layer_valence_top_at": "a point 0.3 of the way from Γ to K", "layer_conduction_bottom_at": "Γ", "layer_ionisation_energy_eV": [6.63, 5.35], "layer_electron_affinity_eV": [4.96, 3.68], "layer_step_in_vacuum_level_eV": 1.28, "layer_magnetic_order": "none", "layer_thickness_between_outermost_nuclei_Å": 3.31, "layer_strain_when_freed_percent": 0.0, "layer_spacing_in_the_crystal_Å": 6.41, "shortest_contact_between_layers_Å": 3.79}, "structure": {"free_layer": {"layer_group_in_its_standard_setting": "p3m1", "cell": {"a": 3.939, "b": 3.939, "gamma": 120.0}, "columns": ["element", "x", "y", "height_Å"], "atoms": [["As", 0.0, 0.0, 0.061], ["Te", 0.6667, 0.3333, 1.653], ["Br", 0.3333, 0.6667, -1.653]], "relaxed_in": "r²SCAN+rVV10"}, "bulk_crystal": {"cell": {"a": 3.939, "c": 6.406}, "sites": [["As", "1a", 0, 0, 0], ["Te", "1b", "1/3", "2/3", 0.2464], ["Br", "1c", "2/3", "1/3", 0.7203]], "relaxed_in": "r²SCAN+rVV10", "starting_structure": "a calculated one from the Open Quantum Materials Database"}}, "ground_state": {"method": "r²SCAN+rVV10", "program": "dft", "energy_above_hull_meV_per_atom": 0, "magnetic_order": "none"}, "notes_on_the_results": {"notes": ["Where the edges lie is less sure than the gap, since other valleys may come close.", "The layer's gap in HSE06 isn't given, since that is set up only for a layer with a gap of its own whose two faces' vacuum levels differ by under 0.5 eV.", "In the DFT code's r²SCAN+rVV10, with no dipole correction, the layer's gap is 1.51 eV with spin–orbit coupling and 1.67 eV without. Without the dipole correction, the field of the layer's images can move both these results, so neither can be set against the 1.67 eV that it has with that correction.", "The gap with spin–orbit coupling isn't given as a value, since its run lacks a dipole correction."]}, "run_times": {"this_property": ["r²SCAN+rVV10 single point, 8 runs (3 atoms): from 4 s to 7 s (both of those: 180 k-points) on 4 vCPUs (AMD EPYC), summing to 45 s.", "r²SCAN+rVV10 relaxation in a fixed cell, 2 runs (3 atoms, 36 k-points, cell with vacuum, 6 steps): 8 to 9 s each on 4 vCPUs (AMD EPYC).", "r²SCAN+rVV10 single point with band energies, 6 runs (3 atoms, 36 k-points, cell with vacuum): from 6 s (bands at 12 k-points) to 13 s (bands at 56 k-points) on 4 vCPUs (AMD EPYC), summing to 57 s.", "r²SCAN+rVV10+SOC single point with band energies (3 atoms, 36 k-points, bands at 12 k-points, cell with vacuum): 10 s on 4 vCPUs (AMD EPYC).", "r²SCAN+rVV10+SOC single point with band energies (3 atoms, 36 k-points, with a search for the band edges over many further k-points, cell with vacuum): 9 s on 16 vCPUs (AMD EPYC).", "Together these used 11 vCPU-minutes."]}}